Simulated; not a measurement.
{"formula": "Rb6NpO6", "space_group": "R-3", "property": "effective masses", "method": {"name": "r²SCAN without spin–orbit coupling or phonons, as the bare bands' conductivity masses, averaged over each edge's carriers at 300 K", "program": "The DFT code and BoltzTraP2 26.3.1"}, "notes": ["A carrier's mass is the harmonic mean over directions.", "The distance to the next band is the least at one k-point, among the states within 0.1 eV of the edge.", "A density-of-states mass is that of one band with both spins which would hold as many carriers.", "The moments are held in their order, which a real crystal may have lost at 300 K. Another order, even of nearly the same energy, can halve or double a heavy mass.", "Values are capped at 50 mₑ. A heavier mass is only rough, and the interpolation's noise can make it far too light.", "In reality an actinide's 5f bands are much changed by spin–orbit coupling and by correlation, which are left out, so the figures for any edge that is made of them are only a rough guide.", "Coordinates of k are in the reciprocal axes of the conventional cell.", "The remaining notes are on the crystal's structure and ground state.", "A partly filled 5f shell has several states in r²SCAN, and a calculation can end in one that is up to 0.1 eV per atom above the lowest, with another gap and another ranking of the magnetic orders.", "The ground state's moments on neptunium are the spins alone, without the orbital moments that spin–orbit coupling brings. The real moments on neptunium, and their order, may be quite different, or they may vanish.", "r²SCAN puts the filled 5f levels of neptunium too high and the empty ones too low, so the real gap may be much wider than r²SCAN's, as it was by 1.5 to 2 eV in our tests of three dioxides.", "With spin–orbit coupling a gap in r²SCAN is usually too narrow, so it needn't be nearer the real one than the gap without.", "r²SCAN can choose the wrong magnetic order, or give one to a crystal that really has none."], "caution": "Some of these results are doubtful; see the notes after them.", "structure": {"cell": {"a": 10.47, "c": 8.863}, "sites": [["Rb", "18f", 0.0474, 0.255, 0.6666], ["Np", "3a", 0, 0, 0], ["O", "18f", 0.0345, 0.1786, 0.1366]], "relaxed_in": "r²SCAN", "starting_structure": "a guess, made by putting other elements into another crystal's structure, and relaxing or resizing it with learned potentials"}, "values": {"electron_mass_mₑ": 1.4, "electron_masses_by_direction_mₑ": {"in the ab plane": 1.5, "along c": 1.2}, "electron_density_of_states_mass_mₑ": 1.3, "effective_density_of_conduction_states_at_300_K_per_cm3": 3.6e+19, "conduction_bottom_at": "Γ", "distance_to_the_next_conduction_band_of_its_spin_eV": 0.49, "distance_to_the_conduction_bottom_of_the_other_spin_eV": 0.0, "hole_mass_mₑ": "over 50", "hole_masses_by_direction_mₑ": {"in the ab plane": "over 50", "along c": "over 50"}, "hole_density_of_states_mass_mₑ": 25, "effective_density_of_valence_states_at_300_K_per_cm3": 3.1e+21, "valence_top_at": "Γ", "distance_to_the_next_valence_band_of_its_spin_eV": 0.88, "distance_to_the_valence_top_of_the_other_spin_eV": 0.83}, "ground_state": {"method": "r²SCAN", "program": "dft", "energy_above_hull_meV_per_atom": 0, "magnetic_order": "ferromagnetic", "kind_of_order_is_decided_in_this_method": false}, "notes_on_the_results": {"notes": ["Holes, whose edge lies at Γ: 4700 mₑ in the ab plane and 9600 along c, with a harmonic mean of 5700. Their density-of-states mass, that of one band with both spins which would hold as many carriers as all their valleys do, is 24.9 mₑ. At the edge's own wavevector, the next band of its spin lies 1.03 eV lower. Among the states within 0.1 eV of the edge, that vertical distance falls to about 0.88 eV. The other spin's edge lies about 0.83 eV lower.", "HSE06 puts the valence top at zone-boundary point k = (0.5, 0.5, 0), so the holes' masses may differ from these.", "The gap of these bands, 1.72 eV, is well under HSE06's, 3.48, so their edges may be other states than the real ones, or have other shapes.", "The remaining notes are on the crystal's structure and ground state.", "The magnetic order is undecided, since the lowest states are too close to rank with confidence."], "on_the_method": {"known_error": "We have no test on magnets or on bands as narrow as its holes', whose masses depend strongly on the functional, and whose real carriers often hop as small polarons."}}, "run_times": {"this_property": ["r²SCAN single point with band energies, 6 runs (13 atoms, 160 k-points, spin-polarised): from 12 s (bands at 1 k-point) to 72 s (bands at 320 k-points) on 16 vCPUs (Intel Xeon), summing to 3.5 min.", "BoltzTraP2, band interpolation and Boltzmann transport (13 atoms, 3 bands, 210 irreducible k-points): 2 s on 4 vCPUs (Intel Xeon).", "Together these used 57 vCPU-minutes."]}}